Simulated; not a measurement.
{"formula": "MnF2", "space_group": "P4_2/mnm", "property": "the elastic constants, and the bulk, shear and Young's moduli", "method": {"name": "small strains, starting from the crystal as relaxed in revTPSS", "program": "VASP 6.6.1", "run_in": "revTPSS", "as_run": ["VASP strained the relaxed crystal, in revTPSS."], "in_general": "The cell is strained slightly along each independent direction, its atoms are relaxed, and the elastic constants are read from the stresses, in the ground state's own method and magnetic order. The moduli are Hill's means for a dense polycrystal at 0 K. They say how a perfect crystal gives at first, and nothing of when it yields or breaks. Our DFT code, VASP or ABINIT gives the forces and stresses, and our own scripts fit the constants to them. Outside our DFT code they also relax the atoms, and they correct VASP's stress for its cutoff."}, "notes": ["VASP strained the relaxed crystal, in revTPSS."], "caution": "Some of these results are doubtful; see the notes after them.", "structure": {"cell": {"a": 4.899, "c": 3.306}, "sites": [["Mn", "2a", 0, 0, 0], ["F", "4f", 0.3043, 0.3043, 0]], "relaxed_in": "revTPSS", "starting_structure": "a measured one from the Crystallography Open Database"}, "values": {"bulk_modulus_in_GPa": 89, "shear_modulus_in_GPa": 26, "Young's_modulus_in_GPa": 72}, "notes_on_the_results": {"notes": ["Elastic constants in GPa (atoms relaxed under strains of about 1%, x along a and y in the plane of a and b): C₁₁ = 100, C₁₂ = 81.5, C₁₃ = 74.6, C₃₃ = 155, C₄₄ = 24.7, C₆₆ = 65.2.", "A polycrystal, by Hill's mean: bulk modulus 89.4 GPa, shear modulus 26.2 GPa, Young's modulus 71.5 GPa, Poisson's ratio 0.37. The crystal is so anisotropic that the mean is only a rough guide, since Reuss's and Voigt's bounds put the shear modulus between 21.1 and 31.2 GPa."]}, "run_times": {"this_calculation": ["The learned potential PET-OMat, finite-difference Hessian to precondition DFT's relaxation, 5 runs (6 atoms): 9 to 10 s each on 4 vCPUs (Intel Xeon), summing to 48 s.", "VASP, revTPSS relaxation in a fixed cell for the elastic constants, 5 runs (6 atoms, 216 k-points, spin-polarised): from 2.7 min (3 steps) to 6.2 min (4 steps) on 16 vCPUs, summing to 24 min.", "Together these used 6.3 vCPU-hours."]}}